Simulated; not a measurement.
{"formula": "HfPt2Al3", "space_group": "Pmc2_1", "property": "Bader charges", "method": {"name": "r²SCAN, with Bader's analysis of the density", "program": "our DFT code", "known_error": "In our tests on over 100 crystals, our DFT code's and VASP's mean charges of an element differed by 0.01 e in the median, and by about 0.3 e at most, in perchlorates, where our DFT code's match a calculation with all the electrons."}, "notes": ["Sites are numbered by element in the order of the structure's list, and are given only where an element's atoms differ by 0.05 e or more.", "A Bader charge is not an oxidation state: in a salt it's usually smaller, and in an alloy it also counts how the atoms share the space.", "Our own script averages the atoms' charges, and gives any maximum of the density on a bond between two like atoms of a non-metal or metalloid to those atoms.", "Electrons between the atoms, as in an electride, count as an atom's unless the density has a maximum there.", "The values leave out spin–orbit coupling."], "structure": {"cell": {"a": 3.972, "b": 7.588, "c": 6.639}, "sites": [["Hf", "2a", 0, 0.0784, 0], ["Pt", "2a", 0, 0.3838, 0.233], ["Pt", "2b", 0.5, 0.1258, 0.7123], ["Al", "2a", 0, 0.3106, 0.6058], ["Al", "2b", 0.5, 0.1955, 0.3309], ["Al", "2b", 0.5, 0.4086, 0.9337]], "relaxed_in": "r²SCAN", "starting_structure": "a calculated one from the Alexandria database"}, "values": {"mean_charges_e": {"Hf": 1.79, "Pt": -3.62, "Al": 1.82}, "charges_of_unlike_sites_e": {"Pt1": -3.48, "Pt2": -3.77, "Al1": 1.97, "Al2": 1.88, "Al3": 1.62}, "mean_basin_volumes_Å3": {"Hf": 13.5, "Pt": 32.4, "Al": 7.3}}, "ground_state": {"method": "r²SCAN", "program": "our DFT code", "energy_above_hull_meV_per_atom": 101, "magnetic_order": "none"}, "run_times": {"this_property": ["Our DFT code, r²SCAN single point with Bader charges (12 atoms, 450 k-points): 24 s on 16 vCPUs (AMD EPYC)."]}}